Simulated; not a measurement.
{"formula": "Ag3HfF7", "space_group": "Cm", "property": "refractive index and optical absorption", "method": {"name": "r²SCAN by independent particles, moved to HSE06's gap, without excitons, local fields, phonons or spin–orbit coupling", "program": "dft", "known_error": "In our tests on 54 crystals with direct gaps over 1.2 eV, it missed the refractive index measured below the gap by 3% on average, while Abbe numbers were about a quarter too high, and absorption near the edge was often only half the measured."}, "notes": ["The onsets share the error of HSE06's gap. In our tests on nine compounds of Cu with an early transition metal, HSE06 was usually too wide, by 0.3 eV on average, and in two such oxides of Ag it was within 0.25.", "The remaining notes are on the crystal's structure and ground state.", "r²SCAN puts Cu's and Ag's filled d levels too high, so such a compound's gap is typically 1 to 2 eV too narrow, and can close."], "caution": "Some of these results are doubtful; see the notes after them.", "structure": {"cell": {"a": 7.723, "b": 7.587, "c": 6.26, "beta": 119.99}, "sites": [["Ag", "2a", 0, 0, 0], ["Ag", "4b", 0.0086, 0.2142, 0.6043], ["Hf", "2a", 0.5547, 0, 0.1056], ["F", "2a", 0.3402, 0, 0.2049], ["F", "2a", 0.6288, 0, 0.8291], ["F", "2a", 0.8664, 0, 0.2779], ["F", "4b", 0.1432, 0.2883, 0.3343], ["F", "4b", 0.364, 0.1878, 0.8619]], "relaxed_in": "r²SCAN", "starting_structure": "a calculated one from the Alexandria database"}, "values": {"refractive_index_at_long_wavelengths": 1.68, "electronic_permittivity": 2.82, "refractive_index_at_589_nm": 1.71, "refractive_index_at_589_nm_by_polarisation": {"perpendicular to the bc plane": 1.67, "along b": 1.71, "along c": 1.73}, "birefringence_at_long_wavelengths": 0.052, "birefringence_at_589_nm": 0.063, "abbe_number": 35, "onset_of_direct_absorption_at_1_per_μm_eV": 3.88, "onset_above_band_gap_eV": 0.38, "onset_of_direct_absorption_at_10_per_μm_eV": 4.73, "direct_absorption_at_589_nm_per_μm": 0, "efficiency_of_an_ideal_solar_cell_0.5_μm_thick_by_direct_absorption_percent": 0.4}, "ground_state": {"method": "r²SCAN", "program": "dft", "energy_above_hull_meV_per_atom": 14, "magnetic_order": "none"}, "notes_on_the_results": {"notes": ["Every transition is moved up by 1.44 eV, which makes the least direct gap 3.50 eV, as in HSE06. That is also its band gap.", "The transition across r²SCAN's least direct gap, at Γ, is weak: its Kane energy 2|p|²/m is 0.03 eV, as a mean over polarisations. The first transition at that point whose mean Kane energy is 1 eV or more lies 2.94 eV higher.", "Direct absorption that is under 1 per μm, but can still matter in a thick piece, begins at the least direct gap of 3.50 eV.", "Some polarisation reaches 1 per μm at 3.74 eV, and at 4.06 eV all of them do, a spread of 0.32 eV. The first polarisation lies at 18° from c and the last nearly perpendicular to the bc plane, 78° apart.", "Up to 10 eV, the mean ε₂, smoothed, has peaks of 1.0 at 5.0 eV and 1.5 at 8.2 eV.", "Spin–orbit coupling, which is left out, narrows the least direct gap by 0.06 eV, and may move the onsets by as much."]}, "run_times": {"this_property": ["HSE06 single point with band energies (11 atoms, 60 k-points, bands at 5 k-points): 36 s on 16 vCPUs (AMD EPYC).", "r²SCAN single point with independent-particle optics, 2 runs (11 atoms, 100 k-points): 27 s (1 k-point for the optics, 22 empty bands) and 4.1 min (40 empty bands) on 4 vCPUs (AMD EPYC).", "Together these used 28 vCPU-minutes."]}}